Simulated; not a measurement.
{"formula": "MgSb4Te7", "space_group": "P-3m1", "property": "band gap under pressure", "method": {"name": "r²SCAN+rVV10, from cells of slightly less and more volume with the shape and atoms relaxed, at 0 K", "program": "dft", "known_error": "In our tests of r²SCAN on nine mostly stiff crystals without moments, the gap's dE/d ln V was on average 1.0 eV from the measured one and its dE/dP 7 meV per GPa, though a soft crystal's error per GPa can be many times that."}, "notes": ["Its molecules, chains or layers are only weakly bound to one another, so the modulus, and any slope per GPa, is rough.", "The remaining notes are on the crystal's structure and ground state.", "Without spin–orbit coupling, a narrow gap in r²SCAN+rVV10 of a compound of Sb, Te, Hg or Tl can be too wide as well as too narrow.", "With spin–orbit coupling a gap in r²SCAN+rVV10 is usually too narrow, so it needn't be nearer the real one than the gap without."], "caution": "Some of these results are doubtful; see the notes after them.", "values": {"gap_slope_with_pressure_meV_per_GPa": -115, "gap_slope_with_log_volume_eV": 3.49, "least_direct_gap_slope_with_log_volume_eV": 3.49, "hydrostatic_bulk_modulus_GPa": 30.3}, "structure": {"cell": {"a": 4.283, "c": 24.042}, "sites": [["Mg", "1a", 0, 0, 0], ["Sb", "2d", "1/3", "2/3", 0.1529], ["Sb", "2d", "1/3", "2/3", 0.4178], ["Te", "1b", 0, 0, 0.5], ["Te", "2c", 0, 0, 0.2222], ["Te", "2d", "1/3", "2/3", 0.6527], ["Te", "2d", "1/3", "2/3", 0.9318]], "relaxed_in": "r²SCAN+rVV10", "starting_structure": "a calculated one, made by putting other elements into a structure from the Materials Project or the Crystallography Open Database and relaxing it with the learned potential PET-OMat"}, "ground_state": {"method": "r²SCAN+rVV10", "program": "dft", "energy_above_hull_meV_per_atom": 10, "band_gap_eV": 0.43, "band_gap_with_spin_orbit_eV": 0.0, "magnetic_order": "none"}, "notes_on_the_results": {"notes": ["With 2% less and more volume (steps of 0.02 in ln V), and the shape and atoms relaxed, the pressure changes by +0.68 and −0.54 GPa, which is a bulk modulus of 30.3 GPa. Each 1% of volume changes a by 0.18% and c by 0.64%.", "The r²SCAN+rVV10 gap changes by −71 meV when squeezed and by +68 meV when stretched, so dE/d ln V is 3.49 eV and dE/dP is −115.1 meV per GPa.", "The gap stays direct, so the least direct gap has nearly the same slope.", "Spin–orbit coupling closes the gap in r²SCAN+rVV10, so these values, which leave it out, may be far off."]}, "run_times": {"this_property": ["r²SCAN+rVV10 relaxation in a fixed cell, 7 runs (12 atoms, 144 k-points): from 11 s (2 steps) to 24 s (4 steps) on 16 vCPUs (AMD EPYC), summing to 2.0 min.", "r²SCAN+rVV10 single point with band energies, 3 runs (12 atoms, bands at 26 k-points): from 8 s (144 k-points) to 10 s (98 k-points) on 16 vCPUs (AMD EPYC), summing to 26 s.", "Together these used 39 vCPU-minutes."]}}